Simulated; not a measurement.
{"step": "cyclo[CH2CH2CH2CH2CH2]* → cyclo[CH2CH2CH2CH2CH]* + H*", "face": "tetragonal MoSi₂(112)", "about": "Part of a network of reactions for the thermal atomic layer deposition of MoSi2 on itself. The slab was cut from the crystal at rev-vdW-DF2's lattice (a = 3.215, c = 7.867 Å), and is 8.3 Å thick, with its lowest 57% of atoms held and Si outermost. In rev-vdW-DF2 it had the lowest surface energy of 19 endings of 9 low-index faces that aren't polar, each in its smallest cell, at chemical potentials midway between those of the film's equilibria with its two neighbouring solids. In rev-vdW-DF2's tests of this slab with Cl, CO and an adatom, a finer k-mesh than the energies' moved an energy of adsorption by up to 0.02 eV (1.8%), a wider cell (where the site was the same) by 0.03 eV (2.3%), and more held layers by 0.09 eV (7.4%), where the percentages are of those energies' mean size. Its outer atoms shift off their symmetric places, in patterns that lie within 0.02 eV a cell of one another. The film is taken to be this form of the crystal, though it may grow in another, or be amorphous.", "method": "Plane-wave PAW DFT in our DFT code. rev-vdW-DF2 made the structures and vibrations, from starts that learned potentials proposed, and r²SCAN+rVV10, optB88-vdW and RPBE are single points on those structures. optB88-vdW is close kin to rev-vdW-DF2, so their agreement shows little, and RPBE has no dispersion, so it binds large fragments too weakly. A star marks what is adsorbed. Each fragment is alone in its cell on a clean face, where a film that grows is crowded and rough. Energies are electronic, with no zero-point energy unless they say so. The slab is Mo24Si60, with its lowest 48 atoms held, in a cell of 1.24 nm² by 27.5 Å, with a dipole correction. Its k-mesh is 2×2 shifted for structures and 3×3 for energies, which are extrapolated from a Gaussian smearing of 0.2 eV. Each energy had a search for lower electronic states. rev-vdW-DF2's also tested for a magnet, and the other methods have spin only where it found one. Wavenumbers are with the slab held still, so by the reduced mass the stretch of a bond to one of its atoms is too low, by up to about half where that atom is much the lighter. Reactants and products are each at their lowest found, and apart, from runs that aren't among those timed here. Free molecules and solids were relaxed in rev-vdW-DF2 too, in cells and meshes of their own, and each method has one cutoff for them and the slab. Atoms count as bonded within 1.22 times the sum of their covalent radii plus 0.1 Å, and hollows of different stacking aren't told apart.", "search": "The learned potential PET-MAD began 18 scans and 40 guesses with the bonds half made, and refined the lowest, which it also tried at 24 other places. Another learned potential climbed from 32 copies of the lowest tops. DFT tried 4 of the lowest paths, and a lower one may exist. Moves between sites and conformers are taken to be faster than the step. One calculator jumped between all these structures, which is the likely cause of any warning on its trajectory's energy.", "known_errors": ["Against 15 barriers of small molecules on Ru, Rh, Ir and NiAl, derived from measurements (three are those of functionals that match molecular beams, one of them RPBE), the mean absolute error was 0.41 eV (46% of the mean size) in rev-vdW-DF2, 0.50 (55%) in r²SCAN+rVV10, 0.35 (39%) in optB88-vdW and 0.16 (18%) in RPBE. On average rev-vdW-DF2 put the 7 from the gas 0.56 eV (77%) too low, the 5 splittings on the surface 0.29 eV (31%) too low and the 3 recombinations 0.28 eV (22%) too high. In rev-vdW-DF2, 29 differences between them of over 0.2 eV (0.87 on average) were 58% off, and 86% had the right sign. So rev-vdW-DF2 missed our pass mark (0.2 eV and 25%, with differences under 50% off and 85% right in sign). RPBE met it. Trends between faces are barely tested. No measured case had a halogen, a precursor or a large ligand, or was on Mo or a silicide.", "A random 162 steps were searched again on PET-MAD alone, about three times as hard and from another seed. In rev-vdW-DF2 its top was over 0.1 eV lower (about 14% of a typical barrier) in 24, and that much higher in 11. Only 10 of the lower ones were converged saddles that lead to the products, and those were at most 0.5 eV lower.", "As a test of the program alone, VASP made r²SCAN+rVV10 single points on the same structures for 1099 steps of smaller fragments without spin. Its barriers differed from our DFT code's by a mean 0.004 eV (0.6% of their mean size), and by at most 0.03."], "outcome": "The top is a saddle that was converged on DFT's forces, with a negative curvature along its mode. DFT relaxations from its two sides gave the structures before and after it. Those could stop at 0.05 eV/Å, so either may be a shelf and no true minimum.", "top_above_the_reactants_eV": {"rev-vdW-DF2": 1.26, "r²SCAN+rVV10": 1.17, "optB88-vdW": 1.36, "RPBE": 1.45, "range": "0.28 eV, 21% of their mean size (0.19 eV without RPBE)"}, "top_above_the_free_molecule_eV": {"rev-vdW-DF2": 0.82, "r²SCAN+rVV10": 0.74, "optB88-vdW": 0.84, "RPBE": 1.67, "range": "0.93 eV, 91% of their mean size (0.10 eV without RPBE)", "signs": "agree"}, "reaction_energy_eV": {"rev-vdW-DF2": -0.81, "r²SCAN+rVV10": -0.96, "optB88-vdW": -0.8, "RPBE": -0.66, "range": "0.30 eV, 37% of their mean size (0.16 eV without RPBE)", "signs": "agree"}, "rates": {"about": "By transition-state theory, at kT/h over the highest in free energy of the top and the two sides, with no tunnelling, diffusion or count of equivalent paths. Where two fragments meet, a constant is per site, and is to be multiplied by both coverages. The adsorbate's atoms vibrate harmonically on a rigid slab, with imaginary modes and those under 50 cm⁻¹ raised to that, which understates the entropy of what is loosely bound.", "°C": [200, 300, 400], "forward": {"rev-vdW-DF2_zero_point_change_to_the_top_eV": -0.15, "rev-vdW-DF2_prefactor_over_the_top_at_300_°C_per_s": "5.3e+11", "log10_rate_constant_per_s": {"rev-vdW-DF2": [-0.1, 2.0, 3.5], "r²SCAN+rVV10": [0.8, 2.7, 4.1], "optB88-vdW": [-1.3, 1.0, 2.6], "RPBE": [-2.2, 0.3, 2.0], "range": [3.0, 2.4, 2.1], "range_without_RPBE": [2.1, 1.7, 1.5]}}, "backward": {"rev-vdW-DF2_zero_point_change_to_the_top_eV": -0.05, "rev-vdW-DF2_prefactor_over_the_top_at_300_°C_per_s": "1.4e+13", "log10_rate_constant_per_s": {"rev-vdW-DF2": [-8.3, -4.5, -1.8], "r²SCAN+rVV10": [-9.1, -5.1, -2.4], "optB88-vdW": [-9.4, -5.4, -2.6], "RPBE": [-8.8, -4.9, -2.2], "range": [1.1, 0.9, 0.8], "range_without_RPBE": [1.1, 0.9, 0.8]}}, "from_the_gas": {"about": "Of an ideal gas that is trapped at every collision, and then either leaves or takes this step, on 15 sites a nm².", "collisions_per_site_and_s_at_10_Pa": [9600.0, 8800.0, 8100.0], "log10_chance_per_collision": {"rev-vdW-DF2": [-11.7, -10.3, -9.2], "r²SCAN+rVV10": [-10.8, -9.5, -8.5], "optB88-vdW": [-11.9, -10.4, -9.3], "RPBE": [-20.7, -17.7, -15.5], "range": [9.9, 8.2, 7.0], "range_without_RPBE": [1.1, 0.9, 0.8]}}}, "in_rev-vdW-DF2": {"apart": {"cyclo[CH2CH2CH2CH2CH2]*": "no bond to the slab", "cyclo[CH2CH2CH2CH2CH]*": "C to 1 Si", "H*": "H to 1 Si"}, "along_the_path": {"before": {"eV_against_the_top_on_the_structures_mesh": -1.28, "parting_C1–H2_Å": 1.1, "bonded": "no bond to the slab"}, "top": {"eV_against_the_top_on_the_structures_mesh": 0.0, "parting_C1–H2_Å": 1.47, "bonded": "C to 1 Si; H to 1 Si"}, "after": {"eV_against_the_top_on_the_structures_mesh": -1.6, "parting_C1–H2_Å": 2.48, "bonded": "C to 1 Si; H to 1 Mo"}}, "at_the_top": {"bonds_to_the_slab_Å": {"C1–Si(s)": [2.23], "H2–Si(s)": [1.6]}, "own_bonds_Å": {"C1–C4": 1.55, "C4–C7": 1.54, "C7–C10": 1.53, "C1–C13": 1.53, "C10–C13": 1.54}, "bader_charge_e": -0.4, "bader_charges_e": {"C1": -0.3, "C4": 0.03, "C7": 0.04, "C10": 0.04, "C13": 0.03}, "work_function_eV": {"clean": 4.58, "with_it": 4.02}, "largest_move_of_a_slab_atom_Å": 0.15, "wavenumbers_cm-1": "1319i 33 43 70 92 138 188 261 354 539 621 764 809 838 859 879 890 905 972 996 1015 1052 1128 1149 1162 1208 1235 1266 1284 1293 1300 1422 1427 1435 1450 1734 2867 2916 2917 2940 2957 2970 2991 2995 3001", "structure_Å": "C1 0.00 0.00 2.13; H2 0.46 0.68 0.91; H3 -0.84 -0.70 2.24; C4 -0.31 1.38 2.77; H5 -0.68 2.12 2.03; H6 -1.11 1.26 3.52; C7 1.02 1.79 3.42; H8 1.67 2.26 2.66; H9 0.88 2.52 4.23; C10 1.63 0.46 3.88; H11 1.13 0.12 4.79; H12 2.71 0.54 4.09; C13 1.33 -0.50 2.71; H14 1.27 -1.56 3.02; H15 2.13 -0.43 1.95; Si(s) -0.14 -0.45 -0.05"}}, "notes": ["In RPBE the reactant lies above the free molecule at this structure, so that method's rates here mean little.", "No barrier was sought between the gas and its adsorbed state."], "run_times": ["a search for a fragment's poses with the learned potential PET-MAD (99 atoms): 824 s on 16 vCPUs (Intel Xeon).", "a search for a step's saddles with the learned potential PET-MAD (99 atoms): 1,037 s on 16 vCPUs (AMD EPYC).", "rev-vdW-DF2 search for a saddle and its ends in our DFT code, with the learned potential PET-MAD choosing the steps, 2 runs (99 atoms): 745 to 1,271 s each on 16 vCPUs (AMD EPYC, Intel Xeon).", "rev-vdW-DF2 relaxation of a slab in our DFT code (84 atoms): 23 s on 16 vCPUs (AMD EPYC).", "rev-vdW-DF2 single point on a slab in our DFT code, with a search for lower electronic states, 3 runs (84 to 99 atoms): 18 to 487 s each on 16 vCPUs (AMD EPYC, Intel Xeon).", "r²SCAN+rVV10 single point on a slab in our DFT code, with a search for lower electronic states, 2 runs (84 to 99 atoms): 123 to 209 s each on 16 vCPUs (AMD EPYC, Intel Xeon).", "optB88-vdW single point on a slab in our DFT code, with a search for lower electronic states, 2 runs (84 to 99 atoms): 34 to 172 s each on 16 vCPUs (AMD EPYC).", "RPBE single point on a slab in our DFT code, with a search for lower electronic states, 2 runs (84 to 99 atoms): 23 to 32 s each on 16 vCPUs (AMD EPYC).", "searches for saddles and their ends with a learned potential, and not DFT (99 atoms): 20 s on one shared H100.", "rev-vdW-DF2 force constants of an adsorbate by finite differences in our DFT code, 3 runs (99 atoms): 401 to 1,208 s each on 16 vCPUs (AMD EPYC, Intel Xeon)."]}